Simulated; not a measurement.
{"formula": "YCr(BO3)2", "space_group": "R-3", "property": "Bader charges", "method": {"name": "r²SCAN+U (U = 1 eV on Cr), with Bader's analysis of the density", "program": "our DFT code", "known_error": "In our tests on over 100 crystals, our DFT code's and VASP's mean charges of an element differed by 0.01 e in the median, and by about 0.3 e at most, in perchlorates, where our DFT code's match a calculation with all the electrons."}, "notes": ["A Bader charge is not an oxidation state: in a salt it's usually smaller, and in an alloy it also counts how the atoms share the space.", "Our own script averages the atoms' charges, and gives any maximum of the density on a bond between two like atoms of a non-metal or metalloid to those atoms.", "The remaining notes are on the crystal's structure and ground state.", "In our tests on oxides, the gap in r²SCAN with a U missed measured ones by 0.5 eV on average, and was about as often too wide as too narrow.", "r²SCAN+U can choose the wrong magnetic order, or give one to a crystal that really has none."], "caution": "The crystal's structure or ground state is in some doubt; see the notes after the results.", "values": {"mean_charges_e": {"Y": 2.34, "Cr": 1.95, "B": 2.42, "O": -1.52}, "mean_basin_volumes_Å3": {"Y": 12.4, "Cr": 7.7, "B": 1.5, "O": 13.1}}, "structure": {"cell": {"a": 4.768, "c": 15.529}, "sites": [["Y", "3a", 0, 0, 0], ["Cr", "3b", 0, 0, 0.5], ["B", "6c", 0, 0, 0.2396], ["O", "18f", 0.03, 0.3022, 0.2428]], "relaxed_in": "r²SCAN+U (U = 1 eV on Cr)", "starting_structure": "a calculated one from the Materials Project"}, "ground_state": {"method": "r²SCAN+U", "program": "our DFT code", "energy_above_hull_meV_per_atom": 14, "magnetic_order": "ferromagnetic", "kind_of_order_is_decided_in_this_method": false}, "notes_on_the_results": {"notes": ["The remaining notes are on the crystal's structure and ground state.", "The magnetic order is undecided, since the lowest states are too close to rank with confidence.", "The gap depends on the order: in r²SCAN+U and on the same k-points, another state, with opposed spins and no net moment, has a gap that is 0.28 eV wider."]}, "run_times": {"this_property": ["Our DFT code, r²SCAN+U single point with Bader charges (10 atoms, 8×8×8 k-mesh, spin-polarised): 17 s on 16 vCPUs (AMD EPYC)."]}}